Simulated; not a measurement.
{"formula": "RbFeS2", "space_group": "Immm", "property": "magnetocrystalline anisotropy and orbital moments", "method": {"name": "r²SCAN with spin–orbit coupling, in the projected form, by second variation", "program": "dft", "known_error": "On insulators with first-row d³ or high-spin d⁵ ions in our tests, it missed the measured anisotropy by up to 0.35 meV per magnetic atom. On eight of those in the DFT code, second variation missed by up to 0.13 meV, which was half of that crystal's measured value, and gave the wrong sign for one with a tiny anisotropy. r²SCAN has no unique form for spins that can tilt. On 60 random magnets with small cells, in the DFT code but with older PAW data and coarser k-meshes, the spin–orbit part in its multicollinear form, which we trust less, differed from the projected form's by a median of 21%, and had the other sign for 6. In the projected form, second variation came within 10% of self-consistent runs for 56 of the 58 of those that had both."}, "notes": ["The anisotropy is for 0 K, and includes the dipolar energy. We haven't tested the orbital moments against measurements.", "The remaining notes are on the crystal's structure and ground state.", "A real form can lie above another if it is made at high pressure or temperature. DFT can also misrank two forms, as r²SCAN puts rutile above anatase, and hcp Co above bcc.", "Without a U, the gap in r²SCAN+rVV10 of a compound with moments on an open d shell can be several times too narrow.", "r²SCAN+rVV10 can choose the wrong magnetic order, or give one to a crystal that really has none."], "caution": "Some of these results are doubtful; see the notes after them.", "values": {"anisotropy_constant_MJ_per_m3": 0.092, "anisotropy_energy_meV_per_magnetic_atom": 0.059, "easy_axis": "c", "hard_axis": "a", "direction_is_clear_of_the_known_error": false, "orbital_moments_μB": {"spins along c": {"Fe": 0.033}, "spins along b": {"Fe": 0.031}}}, "structure": {"cell": {"a": 5.386, "b": 6.854, "c": 11.232}, "sites": [["Rb", "4i", 0, 0, 0.3282], ["Fe", "4e", 0.2492, 0, 0], ["S", "4g", 0, 0.257, 0], ["S", "4j", 0.5, 0, 0.1583]], "relaxed_in": "r²SCAN+rVV10", "starting_structure": "a calculated one from the Materials Project"}, "ground_state": {"method": "r²SCAN+rVV10", "program": "dft", "energy_above_hull_meV_per_atom": 8, "magnetic_order": "antiferromagnetic"}, "notes_on_the_results": {"notes": ["In the calculated order, spins are opposed in all of the Fe–Fe pairs at 2.68 Å and in all at 2.70 Å. The real crystal's pattern can be another.", "Spin–orbit coupling is added to the collinear state by second variation. In r²SCAN the spin moments within atomic spheres are Fe ±3.22 μB. Without spin–orbit coupling, and on a rough k-mesh, the gap is about 1.3 eV.", "The easiest direction comes out as c. Spins along b cost 0.059 meV per magnetic atom more, and along a, the hardest, 0.090. The barrier between the first two is K = 0.092 MJ/m³. In our tests on insulators semilocal functionals have missed by as much as this K, so which direction is easiest is in some doubt.", "In meV per magnetic atom, the energy along b less that along c is made of +0.059 from spin–orbit coupling in second variation and +0.000 from the dipolar fields between the atoms (without a sample's shape). Half the change in each element's spin–orbit energy is Rb +0.009, Fe +0.048, S +0.001. That splits what two elements cause together equally between them, and would add up to the first part if second order were exact.", "Orbital moments are means over a site's atoms, projected on orthogonalised (Löwdin) atomic orbitals, in second variation, and positive where parallel to the atom's spin.", "The dipolar part is summed over the spin density of the run without spin–orbit coupling. It leaves out each atom's field on itself, taking an atom to be all the points that lie nearest to it. With touching spheres as the atoms, it would be +0.001 meV per magnetic atom, in place of +0.000.", "In its projected form, r²SCAN sees the spin density only along the direction that is being tested, so a tilt of the spins away from that direction has no exchange field.", "The finest k-mesh has 384 points, with a smearing of 0.05 eV. The directions are compared by their free energies at that smearing. The PAW data and the cutoff, of 561 eV, are the defaults of the DFT code.", "The remaining notes are on the crystal's structure and ground state.", "The crystal lies 8 meV per atom above another structure of this formula, one from the Materials Project in space group C2/c."]}, "run_times": {"this_property": ["r²SCAN single point (8 atoms, 48 k-points, spin-polarised): 17 s on 4 vCPUs (Intel Xeon).", "NumPy and SciPy, dipolar sum over the spin density: 7 s on 4 vCPUs (Intel Xeon).", "r²SCAN single point with force-theorem magnetic anisotropy, continued from the converged state, 2 runs (8 atoms, 48 k-points, spin-polarised): 33 s and 99 s (384-point k-mesh for the non-self-consistent bands) on 4 vCPUs (Intel Xeon).", "Together these used 10 vCPU-minutes."]}}